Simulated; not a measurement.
{"formula": "TiTeO3F2", "space_group": "P2_1/m", "property": "electric field gradients and quadrupole couplings", "method": {"name": "r²SCAN+rVV10", "program": "dft", "known_error": "In our tests on 74 crystals, 83 quadrupole couplings of various elements lay typically 10% from the measured ones, and within 25% four times in five, though small ones can be far off."}, "notes": ["The gradients are for atoms at rest. Vzz is the tensor's principal value of largest size. A coupling is the size of eQVzz/h, for the isotope's tabulated quadrupole moment Q (Stone, IAEA, INDC(NDS)-0833, 2021). A site's number counts its element's sites in the structure's order.", "Spin–orbit coupling is left out, which can move the gradients at and beside Te. In our tests it moved some heavy elements' by next to nothing, and Bi's in Bi₂Se₃ by over half.", "The remaining notes are on the crystal's structure and ground state.", "In a wide-gap oxide of Ti, V, Nb, Ta, Mo or W, the gap in r²SCAN+rVV10 is typically 0 to 15% below the measured edge of absorption, by our tests."], "caution": "The crystal's structure or ground state is in some doubt; see the notes after the results.", "values": {"sites": {"Ti": {"Vzz_1e21_V_per_m2": -1.09, "asymmetry": 0.63, "Vzz_axis": "at 33° to its shortest bond (to O)", "isotope": "49Ti", "quadrupole_coupling_size_MHz": 6.5, "highest_NQR_line_MHz": 1.33}, "Te1": {"Vzz_1e21_V_per_m2": -48.4, "asymmetry": 0.15}, "Te2": {"Vzz_1e21_V_per_m2": -48.7, "asymmetry": 0.22}, "O1": {"Vzz_1e21_V_per_m2": -0.97, "asymmetry": 0.41, "isotope": "17O", "quadrupole_coupling_size_MHz": 0.599, "highest_NQR_line_MHz": 0.174}, "O2": {"Vzz_1e21_V_per_m2": 16.3, "asymmetry": 0.11, "isotope": "17O", "quadrupole_coupling_size_MHz": 10.1, "highest_NQR_line_MHz": 3.01}, "O3": {"Vzz_1e21_V_per_m2": 10.0, "asymmetry": 0.31, "isotope": "17O", "quadrupole_coupling_size_MHz": 6.19, "highest_NQR_line_MHz": 1.82}, "O4": {"Vzz_1e21_V_per_m2": 10.0, "asymmetry": 0.33, "isotope": "17O", "quadrupole_coupling_size_MHz": 6.21, "highest_NQR_line_MHz": 1.83}, "F1": {"Vzz_1e21_V_per_m2": 9.68, "asymmetry": 0.23}, "F2": {"Vzz_1e21_V_per_m2": 7.29, "asymmetry": 0.55}, "F3": {"Vzz_1e21_V_per_m2": 4.96, "asymmetry": 0.19}}}, "structure": {"cell": {"a": 6.505, "b": 7.378, "c": 8.6, "beta": 111.72}, "sites": [["Ti", "4f", 0.1169, 0.0115, 0.2442], ["Te", "2e", 0.3661, 0.25, 0.7663], ["Te", "2e", 0.5958, 0.25, 0.2319], ["O", "2e", 0.057, 0.25, 0.2542], ["O", "2e", 0.5528, 0.25, 0.998], ["O", "4f", 0.1782, 0.0609, 0.7775], ["O", "4f", 0.3983, 0.0593, 0.221], ["F", "2a", 0, 0, 0], ["F", "2e", 0.8114, 0.25, 0.7774], ["F", "4f", 0.2388, 0.5268, 0.4698]], "relaxed_in": "r²SCAN+rVV10", "starting_structure": "a calculated one from the Materials Project"}, "ground_state": {"method": "r²SCAN+rVV10", "program": "dft", "energy_above_hull_meV_per_atom": 0, "magnetic_order": "none"}, "notes_on_the_results": {"notes": ["The remaining notes are on the crystal's structure and ground state.", "The crystal's relaxation moved far from the starting structure.", "The crystal's relaxation began in space group P2_1/c with 56 atoms in the primitive cell, and ended within 0.03 Å of the higher symmetry of space group P2_1/m."]}, "run_times": {"this_property": ["r²SCAN+rVV10 single point with electric field gradients (28 atoms, 120 k-points): 16 s on 16 vCPUs (AMD EPYC)."]}}